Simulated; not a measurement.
{"formula": "Ca6GaN5", "space_group": "P6_3/mcm", "property": "point defect", "of": {"defect": "Li on Ca's site"}, "method": {"name": "HSE06 supercell at one k-point, with the atoms held where r²SCAN left them after a search in PBEsol, and corrected for its size", "program": "VASP 6.6.1, with our DFT code for the band gap and the permittivities, and pydefect 0.10.1 for the correction"}, "notes": ["Charges from +1 to −1 were calculated, in a supercell of 72 atoms whose images lie 10.9 Å apart. There, at one mean-value k-point, away from Γ, VASP relaxed eight defect structures with PBEsol, and then, with r²SCAN, the best at each charge that the defect held. A relaxation stops, often at its first step in the second functional, once it is predicted to gain under 4 meV more in the first or 8 meV in the second, and that gain is counted. One that runs out of steps may have up to 50 meV left. The size correction (after Kumagai and Oba) uses a static permittivity of 13.4 to 14.7 by axis.", "Only the nearest neighbours are listed, so longer bonds may be left out."], "structure": {"cell": {"a": 6.287, "c": 12.131}, "sites": [["Ca", "12k", 0.4099, 0, 0.1228], ["Ga", "2a", 0, 0, 0.25], ["N", "4d", "1/3", "2/3", 0], ["N", "6g", 0.7036, 0, 0.25]], "relaxed_in": "r²SCAN", "starting_structure": "a calculated one from the Materials Project"}, "values": {"host_band_gap_eV": 1.63, "stable_charges": [0, -1], "transition_levels": [{"charges": "0/-1", "above_valence_band_eV": 0.59, "below_conduction_band_eV": 1.04}]}, "ground_state": {"method": "r²SCAN", "program": "our DFT code", "energy_above_hull_meV_per_atom": 0, "magnetic_order": "none"}, "notes_on_the_results": {"notes": ["VASP then ran HSE06 on three of the defect's structures and on the perfect cell, with the atoms held. Those are the states that were stable in r²SCAN or might become so, and the hybrid hasn't tested any other charge. The valence-band top is the perfect cell's highest level, moved by r²SCAN's step from its k-point to the true top, and the gap of 1.6 eV is HSE06's by our DFT code.", "As the Fermi level rises through the gap, the defect's charge goes from 0 to −1. (0/−1) lies 0.59 eV above the valence-band top and 1.04 eV below the conduction-band bottom. No positive state was found to be stable in the gap.", "Counting from the valence-band top, the study from r²SCAN's energies, in the same gap, has (0/−1) at 0.70 eV.", "At a charge of −1, it has 3 N at 2.16 to 2.21 Å, where Ca had 5 N at 2.41 to 2.77 Å (of which 2 N are now 3.41 Å away), and lies 0.5 Å off the site. At a charge of 0, with one unpaired electron and 82% of the atoms' spin on two N, it has 3 N at 2.11 to 2.15 Å, where Ca had 5 N at 2.41 to 2.77 Å (of which 2 N are now 3.43 Å away), and lies 0.6 Å off the site.", "The remaining notes are on the crystal's structure and ground state.", "At its size, the gap in r²SCAN is typically 20 to 40% too narrow, by our tests, and can be under half the real one."], "on_the_method": {"known_error": "Only two deep acceptors' levels were checked, which were 0.06 and 0.13 eV deeper than measured."}}, "run_times": {"this_property": ["Our DFT code, r²SCAN single point (24 atoms, 32 k-points): 11 s on 4 vCPUs (AMD EPYC).", "Our DFT code, HSE06 single point with band energies (24 atoms, 75 k-points, bands at 1 k-point): 2.5 min on 16 vCPUs (AMD EPYC).", "Our DFT code, r²SCAN single point with band energies (24 atoms, 75 k-points, bands at 4 k-points): 15 s on 4 vCPUs (AMD EPYC).", "Our DFT code, r²SCAN DFPT Γ-point phonons, permittivity and Born charges with their ground state (24 atoms, 75 k-points, further k-points of its own for the field's response): 82 s on 16 vCPUs (AMD EPYC).", "pydefect, finite-size charge corrections, 13 runs: 2 to 4 s each on 4 vCPUs (AMD EPYC), summing to 32 s.", "Its runs, timed or not, include those on the perfect crystal, and the semilocal search for the defect's structures."]}}